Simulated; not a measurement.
{"formula": "Ba2Al2O5", "space_group": "Imma", "property": "point defect", "of": {"defect": "Cr on Al's site", "site_is_one_of": [["Al", "4a", 0, 0, 0], ["Al", "4e", 0, 0.25, 0.0748]]}, "method": {"name": "HSE06 supercell at one k-point, with the atoms held where r²SCAN left them after a search in PBEsol, and corrected for its size", "program": "VASP 6.6.1, with our DFT code for the band gap and the permittivities, and pydefect 0.10.1 for the correction", "known_error": "Twelve levels of V to Ni in five semiconductors, none an oxide or halide, lay 0.2 eV too near the valence band on average and up to 0.75."}, "notes": ["Charges from +3 to −3 were calculated, in a supercell of 90 atoms whose images lie 11.7 Å apart. There, at one mean-value k-point, away from Γ, VASP relaxed 42 defect structures with PBEsol, and then, with r²SCAN, the best at each charge that the defect held. A relaxation stops, often at its first step in the second functional, once it is predicted to gain under 4 meV more in the first or 8 meV in the second, and that gain is counted. One that runs out of steps may have up to 50 meV left. The size correction (after Kumagai and Oba) uses a static permittivity of 20 to 25 by axis.", "Only the nearest neighbours are listed, so longer bonds may be left out.", "The remaining notes are on the crystal's structure and ground state.", "The gap in r²SCAN is typically 20 to 30% too narrow, by our tests."], "caution": "Some of these results are doubtful; see the notes after them.", "structure": {"cell": {"a": 5.687, "b": 14.811, "c": 5.812}, "sites": [["Ba", "8h", 0, 0.1184, 0.5072], ["Al", "4a", 0, 0, 0], ["Al", "4e", 0, 0.25, 0.0748], ["O", "4c", 0.25, 0.25, 0.25], ["O", "8g", 0.25, 0.0063, 0.25], ["O", "8h", 0, 0.1399, 0.9576]], "relaxed_in": "r²SCAN", "starting_structure": "a guess, made by putting other elements into a known structure and scaling its cell"}, "values": {"host_band_gap_eV": 4.16, "stable_charges": [2, 1, 0, -1, -2], "transition_levels": [{"charges": "+2/+1", "above_valence_band_eV": 0.98, "below_conduction_band_eV": 3.19}, {"charges": "+1/0", "above_valence_band_eV": 1.93, "below_conduction_band_eV": 2.23}, {"charges": "0/-1", "above_valence_band_eV": 2.81, "below_conduction_band_eV": 1.35}, {"charges": "-1/-2", "above_valence_band_eV": 3.39, "below_conduction_band_eV": 0.77}]}, "ground_state": {"method": "r²SCAN", "program": "our DFT code", "energy_above_hull_meV_per_atom": 141, "magnetic_order": "none"}, "notes_on_the_results": {"notes": ["The perfect crystal gains by a distortion that a defect or a carrier set off in another calculation, so it is probably unstable at 0 K, and these numbers are for the undistorted form.", "VASP then ran HSE06 on seven of the defect's structures and on the perfect cell, with the atoms held. Those are the states that were stable in r²SCAN or might become so, with any other spin that lay lowest in PBEsol but that neither of the two could hold, and the hybrid hasn't tested any other charge. The valence-band top is the perfect cell's highest level, moved by r²SCAN's step from its k-point to the true top, and the gap of 4.2 eV is HSE06's by our DFT code.", "As the Fermi level rises through the gap, the defect's charge goes from +2 to +1, then 0, then −1, then −2. (+2/+1) lies 0.98 eV above the valence-band top and 3.19 eV below the conduction-band bottom. (+1/0) lies 1.93 eV above the valence-band top and 2.23 eV below the conduction-band bottom. (0/−1) lies 2.81 eV above the valence-band top and 1.35 eV below the conduction-band bottom. (−1/−2) lies 3.39 eV above the valence-band top and 0.77 eV below the conduction-band bottom.", "Counting from the valence-band top, the study from r²SCAN's energies, in the same gap, has (+3/+2) at 0.26 eV; (+2/+1) at 1.49 eV; (+1/0) at 2.28 eV; (0/−1) at 2.99 eV; (−1/−2) at 3.42 eV.", "At a charge of +2, with one unpaired electron and 86% of the atoms' spin on one Cr, it has 4 O at 1.64 to 1.73 Å, where Al had 4 O at 1.76 Å. At a charge of +1, with two unpaired electrons and 94% of the atoms' spin on one Cr, it has 4 O at 1.73 to 1.77 Å, where Al had 4 O at 1.76 Å. At a charge of 0, with three unpaired electrons and 95% of the atoms' spin on one Cr, it has 4 O at 1.82 to 1.91 Å, where Al had 4 O at 1.76 Å. At a charge of −1, with four unpaired electrons and 95% of the atoms' spin on one Cr, it has 4 O at 1.91 to 1.97 Å, where Al had 4 O at 1.76 Å, and lies 0.3 Å off the site. At a charge of −2, with five unpaired electrons and 91% of the atoms' spin on one Cr, it has 4 O at 1.99 to 2.04 Å, where Al had 4 O at 1.76 Å, and lies 0.4 Å off the site.", "At a charge of +2, HSE06 leaves a force of 1.0 eV/Å, net of any in the perfect cell, on an atom, so that state might gain up to some tenths of an eV by relaxing.", "At a charge of −1 at least one starting structure didn't settle, or rearranged the whole cell, and is left out. It didn't settle on every site, so a lower one may have been missed. Where Cr has a partly filled d or f shell, its levels are less sure, since its structures and spins come from semilocal functionals, and a hybrid too can misplace such a shell.", "HSE06 often makes so wide a gap too narrow, by a few tenths of an eV or, in the widest, by over 2 eV, so levels may lie further from one edge or both than is given, and one just inside the true gap may be missed.", "The remaining notes are on the crystal's structure and ground state.", "The crystal's relaxation began in space group Ima2 with 18 atoms in the primitive cell, and ended within 0.03 Å of the higher symmetry of space group Imma."]}, "run_times": {"this_property": ["Our DFT code, r²SCAN single point (18 atoms, 36 k-points): 5 s on 4 vCPUs (AMD EPYC).", "Our DFT code, HSE06 single point with band energies (18 atoms, 32 k-points, bands at 1 k-point): 53 s on 16 vCPUs (AMD EPYC).", "Our DFT code, r²SCAN single point with band energies (18 atoms, 75 k-points, bands at 4 k-points): 8 s on 4 vCPUs (AMD EPYC).", "Our DFT code, r²SCAN DFPT Γ-point phonons, permittivity and Born charges with their ground state (18 atoms, 36 k-points, further k-points of its own for the field's response): 25 s on 16 vCPUs (AMD EPYC).", "pydefect, finite-size charge corrections, 47 runs: 1 to 3 s each on 4 vCPUs, summing to 1.9 min.", "Its runs, timed or not, include those on the perfect crystal, and the semilocal search for the defect's structures."]}}